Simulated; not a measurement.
{"formula": "La2N2Te", "space_group": "C2/c", "property": "orbital make-up of the electronic states", "method": {"name": "r²SCAN, with Löwdin's projections of the states", "program": "our DFT code", "known_error": "In our tests on 61 crystals, our DFT code and VASP agreed within 0.05 eV on a centre and 1 point on a share nine times in ten, but another choice of orbitals often changes a share by 10 to 60% of itself, and typically moves a centre by 0.1 eV, or by 0.3 for an early metal's d and 0.7 for a metal's p."}, "notes": ["Our DFT code projects the states on free atoms' orbitals, made orthogonal by Löwdin's method, and our own script averages over energy, so counts and shares are approximate.", "A shell's centre is the mean energy of the middle 80% of its filled states, over all its element's atoms, and its marks are the means around their 10% and 90% points. Its count includes its share of the bonds, so a formally empty shell has one too.", "What a shell has below the lowest energy that is counted, as in the 2s bands of N, O and F, is left out, so its count can be short.", "Energies are from the valence-band top, and states are counted down to −12 eV, or −17 for Te 5s. A shell may have gaps between its marks, so its centre is a mean and needn't be a level. Weight in a distant band can pull a mark far out, and the centre too.", "The shares of the highest filled and the lowest empty state are means over any states that are degenerate with them. Those within 0.3 eV can differ, since a flatter band nearby can outweigh that state.", "The rest of the states lies in shells that aren't named, such as most elements' outer s, or in no orbital, as between the atoms. Most metals' empty p shells aren't projected on, so their neighbours' counts and shares take in part of that weight.", "The d shell of La is wide enough to take in part of the neighbours' states, so its weight in the filled states can be too high.", "The f shell of La is empty in the free atom, so its count is mixed in from other states, and its weight in the filled states depends much on the projection.", "r²SCAN puts the empty f levels of La too low, so their share of the lowest empty states can be too high.", "These states are calculated without spin–orbit coupling, which would split Te 5p."], "caution": "The crystal's structure or ground state is in some doubt; see the notes after the results.", "values": {"filled_shells": {"La 5d": {"electrons_per_atom": 1.7, "centre_eV": -3.42, "lower_mark_eV": -8.9, "upper_mark_eV": -1.2}, "La 4f": {"electrons_per_atom": 0.3, "centre_eV": -1.94, "lower_mark_eV": -6.6, "upper_mark_eV": -0.3}, "N 2p": {"electrons_per_atom": 3.6, "centre_eV": -4.43, "lower_mark_eV": -6.3, "upper_mark_eV": -0.9}, "Te 5s": {"electrons_per_atom": 1.6, "centre_eV": -11.0, "lower_mark_eV": -11.3, "upper_mark_eV": -10.5}, "Te 5p": {"electrons_per_atom": 4.5, "centre_eV": -2.59, "lower_mark_eV": -3.5, "upper_mark_eV": -1.3}}, "shares_within_0.3_eV_of_the_valence_band_top_percent": {"N 2p": 71, "La 4f": 16, "La 5d": 6, "Te 5p": 3, "the rest": 4}, "shares_within_0.3_eV_of_the_conduction_band_bottom_percent": {"La 5d": 69, "La 4f": 18, "N 2p": 4, "Te 5p": 3, "the rest": 5}, "shares_of_the_highest_filled_state_percent": {"N 2p": 73, "La 4f": 18, "La 5d": 3, "Te 5p": 3, "the rest": 3}, "shares_of_the_lowest_empty_state_percent": {"La 5d": 62, "La 4f": 24, "N 2p": 6, "the rest": 8}}, "structure": {"cell": {"a": 14.882, "b": 4.364, "c": 6.896, "beta": 100.18}, "sites": [["La", "8f", 0.1545, 0.2212, 0.1512], ["N", "8f", 0.2258, 0.3705, 0.5306], ["Te", "4e", 0, 0.7254, 0.25]], "relaxed_in": "r²SCAN", "starting_structure": "a calculated one from the Alexandria database"}, "ground_state": {"method": "r²SCAN", "program": "our DFT code", "energy_above_hull_meV_per_atom": 32, "magnetic_order": "none"}, "notes_on_the_results": {"notes": ["The remaining notes are on the crystal's structure and ground state.", "Without spin–orbit coupling, a narrow gap in r²SCAN of a compound of Sb, Te, Hg or Tl can be too wide as well as too narrow."]}, "run_times": {"this_property": ["Our DFT code, r²SCAN single point with density of states (10 atoms, 245 k-points, 1,352-point k-mesh for the density of states): 41 s on 16 vCPUs (AMD EPYC)."]}}